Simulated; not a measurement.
{"formula": "CrSiSe2F", "space_group": "P4/mmm", "property": "orbital make-up of the electronic states", "method": {"name": "r²SCAN, with Löwdin's projections of the states", "program": "our DFT code", "known_error": "In our tests on 61 crystals, our DFT code and VASP agreed within 0.05 eV on a centre and 1 point on a share nine times in ten, but another choice of orbitals often changes a share by 10 to 60% of itself, and typically moves a centre by 0.1 eV, or by 0.3 for an early metal's d and 0.7 for a metal's p."}, "notes": ["Our DFT code projects the states on free atoms' orbitals, made orthogonal by Löwdin's method, and our own script averages over energy, so counts and shares are approximate.", "A shell's centre is the mean energy of the middle 80% of its filled states, over all its element's atoms, and its marks are the means around their 10% and 90% points. Its count includes its share of the bonds, so a formally empty shell has one too.", "Energies are from the Fermi level, and states are counted down to −12 eV. A shell may have gaps between its marks, so its centre is a mean and needn't be a level. Weight in a distant band can pull a mark far out, and the centre too.", "Densities of states are of both spins, and are converged to about 5%, except beside narrow peaks and in dips. Those at the Fermi level are averaged over about 0.1 eV, so beside a steep edge they take in its tail.", "The rest of the states lies in shells that aren't named, such as most elements' outer s, or in no orbital, as between the atoms. Most metals' empty p shells aren't projected on, so their neighbours' counts and shares take in part of that weight.", "These states are calculated without spin–orbit coupling, which would split Se 4p.", "The remaining notes are on the crystal's structure and ground state.", "Without a U, r²SCAN can turn an insulating sulfide or selenide with moments into a metal, as r²SCAN did GaV₄S₈ in our tests, though most such metals had no gap in HSE06 either.", "r²SCAN can give a metal moments that are too large, or that the real one lacks, and can choose the wrong order."], "caution": "Some of these results are doubtful; see the notes after them.", "structure": {"cell": {"a": 4.885, "c": 3.685}, "sites": [["Cr", "1a", 0, 0, 0], ["Si", "1d", 0.5, 0.5, 0.5], ["Se", "2e", 0, 0.5, 0.5], ["F", "1c", 0.5, 0.5, 0]], "relaxed_in": "r²SCAN", "starting_structure": "a calculated one from the Alexandria database"}, "values": {"filled_shells": {"Cr 3d": {"electrons_per_atom": 4.7, "centre_eV": -1.45, "lower_mark_eV": -2.9, "upper_mark_eV": -0.6}, "Si 3p": {"electrons_per_atom": 1.3, "centre_eV": -6.09, "lower_mark_eV": -10.6, "upper_mark_eV": -1.5}, "Se 4p": {"electrons_per_atom": 4.6, "centre_eV": -3.53, "lower_mark_eV": -6.7, "upper_mark_eV": -1.4}, "F 2p": {"electrons_per_atom": 5.4, "centre_eV": -8.15, "lower_mark_eV": -11.1, "upper_mark_eV": -5.3}}, "states_at_the_fermi_level_per_eV_per_atom": 0.47, "mean_states_per_eV_per_atom_in_ranges_from_the_fermi_level": {"−1.5 to 0 eV": 0.61, "−0.3 to 0 eV": 0.32, "0 to 0.3 eV": 0.47, "0 to 1.5 eV": 0.24}, "shares_at_the_fermi_level_percent": {"Se 4p": 39, "Cr 3d": 39, "Si 3p": 7, "F 2p": 1, "the rest": 14}, "states_at_the_fermi_level_per_eV_per_atom_of_its_element": {"Cr 3d": 0.9, "Si 3p": 0.17, "Se 4p": 0.45, "F 2p": 0.032}}, "ground_state": {"method": "r²SCAN", "program": "our DFT code", "energy_above_hull_meV_per_atom": 692, "magnetic_order": "antiferromagnetic", "kind_of_order_is_decided_in_this_method": false}, "notes_on_the_results": {"notes": ["What a shell has below the lowest energy that is counted, as in the 2s bands of N, O and F, is left out, so its count can be short. That limit may run through a band here, so the marks and centres of Si 3p and F 2p may depend on it.", "Within 1.5 eV of the Fermi level the density of states, per eV and atom and averaged over about 0.1 eV, is highest (1.70) at −1.45 eV. It stays above half of that from −1.58 to −1.32 eV, which reaches beyond those 1.5 eV. Within 1.5 eV of the Fermi level it is lowest (0.14) at +0.75 eV.", "The remaining notes are on the crystal's structure and ground state.", "The magnetic order is undecided, since the lowest states are too close to rank with confidence."]}, "run_times": {"this_property": ["Our DFT code, r²SCAN single point with density of states (10 atoms, 7×7×7 k-mesh, 14×14×14 k-mesh for the density of states, spin-polarised): 35 s on 16 vCPUs (AMD EPYC)."]}}